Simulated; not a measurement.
{"title": "Dissociative adsorption, on bare TiN(100): ZrCl₄ dissociates at its bond to Cl", "sort": "dissociative adsorption", "process": "Steps of this sort occur in chemical vapour and atomic layer deposition. These molecules and this surface are one of many combinations that were calculated for comparison, and need not be a working process.", "equation": "ZrCl₄ → ZrCl₃* + Cl*", "notation": "A star marks what is bound to the surface.", "surface": "bare TiN(100)", "molecules": ["ZrCl₄, zirconium tetrachloride"], "series": [{"series": "on several surfaces: ZrCl₄ dissociates at its bond to Cl", "what_changes": "the surface", "here": "bare TiN(100)"}, {"series": "on bare TiN(100): MCl₄ dissociates at its bond to Cl", "what_changes": "the central atom M", "here": "Zr"}, {"series": "on bare TiN(100): ZrL₄ dissociates at its bond to L", "what_changes": "the ligand L", "here": "Cl"}], "method": {"slab": "The slab was cut from the bulk crystal, with 4 atomic layers. The lowest 2 are held at the bulk's places. The cell has r²SCAN+rVV10's own lattice constants. For this record DFT relaxed all but the 52 held atoms of the slab's 104 (Ti₅₂N₅₂), in a periodic cell of 10.77 by 10.77 Å at 90° (1.16 nm²) that is 22.5 Å high.", "dft": "Plane-wave PAW DFT in our DFT code, with a cutoff of 510 eV (around which the plane waves fade out), a 3×3 mesh of k-points centred on Γ, Gaussian smearing of 0.2 eV and a dipole correction. Each gas is one molecule in a box, at the same cutoff. Structures were converged on r²SCAN+rVV10's own forces, to 0.03 eV/Å unless a doubt says otherwise, by our optimiser, in which a learned potential only chooses the next point. Each energy is then a single point with a search for lower electronic states, magnetic ones included. The values in rev-vdW-DF2 and RPBE are such single points on r²SCAN+rVV10's structures, and not those methods' own minima or saddles. RPBE has no dispersion term, so can put a state that dispersion binds, as it does a large adsorbed molecule, far too high.", "search": "Paths were searched with the potential PET-MAD (PET-MAD-S 1.6, learned from r²SCAN without spin), with D3(BJ) added. From 8 choices of reacting atoms it relaxed 224 poses with the bonds half made, tried to climb from 32 of them to saddles, and drove the bonds from 20 other starts, and found 39 paths, repeats included. The choices were of these sorts: with the molecule's Zr brought to an N atom bonded to five Ti, and its Cl to a Ti atom bonded to five N; over one Ti atom; with the molecule's Zr brought to a Ti atom bonded to five N, and its Cl to a Ti atom bonded to five N; with only the ligand brought to a Ti atom bonded to five N. A second learned potential made 145 further searches for saddles and relaxed 200 poses of the adsorbed gas. The path that is given began as the second potential's proposal. 10 of the lowest paths were then tried in DFT. The record gives one that runs downhill from the gas if there is one, and otherwise the lowest, preferring those without side reactions. Each saddle has a negative curvature in DFT, and was followed down on both sides. A lower path, or another reaction altogether, may exist. Any barrier between the gas and the path's start wasn't searched for in DFT.", "zero_point_terms": "They are harmonic, from the vibrations of 11 atoms at and around the reacting bonds, with all the others held. Each is for r²SCAN+rVV10's own states, and needn't suit a method whose value is between others.", "warnings": "The optimiser's points go through the program's interface for dynamics, which can warn of a trajectory's energy whenever the search jumps to an unrelated structure. A real change of electronic state at a given structure shows against its single point, and is then listed as a doubt."}, "known_errors": ["This sort of step missed our check against measurements. Against 10 barriers from the gas to the dissociation of H₂, CH₄ and NH₃ on elemental metals, derived from experiments, r²SCAN+rVV10 was off by 0.34 eV on average (55% of their mean size), and too low in 9. Of 24 differences over 0.3 eV between those cases, r²SCAN+rVV10 had the right sign in 24, and was off by 0.26 eV (35%) on average. Most of the references are for a rigid face, where ours relaxes. That of H₂ on Ru is on the way in from the gas, where ours is a later saddle. No precursor was checked.", "In 97 random steps of this kind, searched with one potential, a second search with twice the tries found a path more than 0.1 eV lower, or one with no barrier, in 16, where barriers averaged 0.9 eV. Three slower ones hadn't ended, and neither search can find a mechanism that wasn't among its routes.", "On our structures, mostly of non-metals, VASP's single points repeated 133 of r²SCAN+rVV10's barriers to 0.008 eV on average (1% of their mean size), and 159 reaction energies to 0.012 eV (1%). A finer k-mesh moved such values by under 0.01 eV on average (under 1%), and by 0.17 eV at most.", "Reactions weren't tested so.", "Energies are electronic ones, extrapolated to no smearing, with no zero-point, thermal or entropy terms and no spin–orbit coupling. They hold for this slab and coverage, and the slab's size wasn't varied for this case."], "reacting_bonds": {"site_and_mechanism": "with only the ligand brought to a Ti atom bonded to five N", "bonds_to_break": ["Zr105–Cl107"], "pairs_that_the_search_drew_together": ["Cl107–Ti90"]}, "outcome": "One saddle was found on the path.", "values": [{"quantity": "barrier", "definition": "The energy of the saddle less that of the path's start.", "eV": {"r²SCAN+rVV10": 1.49, "rev-vdW-DF2": 1.42, "RPBE": 1.33}, "agreement": "The slab's 2 methods with dispersion span 0.07 eV, or 5% of r²SCAN+rVV10's value.", "zero_point_term_to_add_eV": {"r²SCAN+rVV10": -0.02}}, {"quantity": "saddle's energy from the gas", "definition": "The energy of the saddle less that of the reactants apart. It's negative where the saddle lies below the gas's level.", "eV": {"r²SCAN+rVV10": -2.37, "rev-vdW-DF2": -1.97, "RPBE": -0.21}, "agreement": "The slab's 2 methods with dispersion agree on the sign, and span 0.40 eV, or 17% of r²SCAN+rVV10's value. RPBE, without dispersion, has the same sign as r²SCAN+rVV10.", "zero_point_term_to_add_eV": {"r²SCAN+rVV10": 0.04}}, {"quantity": "reverse barrier", "definition": "The energy of the saddle less that of the path's end.", "eV": {"r²SCAN+rVV10": 0.07, "rev-vdW-DF2": 0.06, "RPBE": 0.11}, "agreement": "The slab's 2 methods with dispersion span 0.01 eV.", "zero_point_term_to_add_eV": {"r²SCAN+rVV10": 0.0}}, {"quantity": "adsorption energy", "definition": "The energy of the path's start less that of the reactants apart. It's negative where the gas binds, before it reacts. Only places near the reacting sites were searched.", "eV": {"r²SCAN+rVV10": -3.87, "rev-vdW-DF2": -3.38, "RPBE": -1.54}, "agreement": "The slab's 2 methods with dispersion agree on the sign, and span 0.49 eV, or 13% of r²SCAN+rVV10's value. RPBE, without dispersion, has the same sign as r²SCAN+rVV10.", "zero_point_term_to_add_eV": {"r²SCAN+rVV10": 0.05}}, {"quantity": "reaction energy", "definition": "The energy of the path's end less that of the reactants apart. It's negative where the step releases energy. The product is the minimum in which this path ends, and may not be the lowest.", "eV": {"r²SCAN+rVV10": -2.44, "rev-vdW-DF2": -2.03, "RPBE": -0.32}, "agreement": "The slab's 2 methods with dispersion agree on the sign, and span 0.41 eV, or 17% of r²SCAN+rVV10's value. RPBE, without dispersion, has the same sign as r²SCAN+rVV10.", "zero_point_term_to_add_eV": {"r²SCAN+rVV10": 0.04}}], "rate_constants": {"about": "log₁₀ of rates in s⁻¹ over one saddle at one site, by harmonic transition-state theory. Each takes its method's energies, and r²SCAN+rVV10's quantum vibrations of the atoms that the zero-point terms cover, with those under 50 cm⁻¹ raised to that. The spread is that of the methods with dispersion. It isn't the whole error, since tunnelling, other paths, anharmonic motion and the other atoms' entropy are left out. None is given where a barrier is too low for the theory, or from a molecule that the method binds by under 3kT. They haven't been checked against measurements, and aren't rates of growth or etching.", "tables": [{"of": "From the path's start over the saddle. The molecule can desorb instead, so this doesn't rank gases by how readily they react.", "rates": [{"celsius": 100, "log10_per_second": {"r²SCAN+rVV10": -6.9, "rev-vdW-DF2": -5.8, "RPBE": -4.6}, "spread_in_decades": 1.1}, {"celsius": 200, "log10_per_second": {"r²SCAN+rVV10": -2.6, "rev-vdW-DF2": -1.8, "RPBE": -0.9}, "spread_in_decades": 0.8}, {"celsius": 300, "log10_per_second": {"r²SCAN+rVV10": 0.2, "rev-vdW-DF2": 0.9, "RPBE": 1.6}, "spread_in_decades": 0.7}, {"celsius": 400, "log10_per_second": {"r²SCAN+rVV10": 2.1, "rev-vdW-DF2": 2.7, "RPBE": 3.4}, "spread_in_decades": 0.6}]}, {"of": "Backwards from the path's end over the saddle.", "rates": [{"celsius": 100, "log10_per_second": {"r²SCAN+rVV10": 11.2, "rev-vdW-DF2": 11.3, "RPBE": 10.6}, "spread_in_decades": 0.1}, {"celsius": 200, "log10_per_second": {"r²SCAN+rVV10": 11.4, "rev-vdW-DF2": 11.4, "RPBE": 11.0}, "spread_in_decades": 0.0}, {"celsius": 300, "log10_per_second": {"r²SCAN+rVV10": 11.5, "rev-vdW-DF2": 11.6, "RPBE": 11.2}, "spread_in_decades": 0.1}, {"celsius": 400, "log10_per_second": {"r²SCAN+rVV10": 11.6, "rev-vdW-DF2": 11.7, "RPBE": 11.3}, "spread_in_decades": 0.1}]}]}, "notes": ["A separate search over sites and conformers found no product of this equation alone that lies more than 0.05 eV below this path's.", "RPBE's values are less sure, since the program warned of the path's start, the saddle and the path's end (density in vacuum)."], "states": {"about": "All of these are r²SCAN+rVV10's, unless a key names another method. An atom's number is its place in the cell, and a bonded neighbour is any atom within about 1.3 times the sum of the covalent radii, which at a saddle can be a mere contact. Energies count from the surface before the step, with any arriving gas far away. An imaginary wavenumber is from DFT's curvature along a direction that the optimiser's model gave, so its size is a lower limit. Where a molecule has no bound empty level, its LUMO is a state of its box. A d band's centre is taken from 10 eV below the Fermi level to 5 eV above. The dipole is the whole cell's, and is positive where its positive end is on top.", "in_order": [{"state": "the surface before the step", "is": "a minimum", "bonded_neighbours_Å": {"Ti90": "N77 2.00, N99 2.12, N100 2.12, N98 2.12, N103 2.12"}, "bader_charges_e": {"Ti90": 1.84}, "work_function_eV": 2.79, "d_band_centres_from_the_fermi_level_eV": {"Ti90": 0.6}, "dipole_e_Å": -0.14}, {"state": "the arriving gas", "is": "a molecule of ZrCl₄", "lengths_Å": {"Zr105–Cl107": 2.32}, "bonded_neighbours_Å": {"Zr105": "Cl106 2.32, Cl107 2.32, Cl109 2.32, Cl108 2.32", "Cl107": "Zr105 2.32"}, "bader_charges_e": {"Zr105": 2.35, "Cl107": -0.59}, "homo_lumo_gap_eV": {"r²SCAN+rVV10": 5.3}}, {"state": "the path's start", "is": "a minimum", "energy_eV": -3.87, "lengths_Å": {"Zr105–Cl107": 2.49, "Cl107–Ti90": 2.57}, "bonded_neighbours_Å": {"Ti90": "N98 2.06, N77 2.10, N99 2.13, N103 2.14, N100 2.21, Cl107 2.57", "Zr105": "N100 2.06, Cl109 2.49, Cl106 2.49, Cl107 2.49, Cl108 2.49", "Cl107": "Zr105 2.49, Ti90 2.57"}, "bader_charges_e": {"Ti90": 1.83, "Zr105": 2.1, "Cl107": -0.71, "sum over the atoms from the gas": -0.74}, "work_function_eV": 3.74, "dipole_e_Å": -0.78, "other_bonds_since_the_reactants": "Ti87–Cl109, Ti88–Cl106, Ti91–Cl108 and N100–Zr105 formed"}, {"state": "the saddle", "is": "a saddle", "energy_eV": -2.37, "lengths_Å": {"Zr105–Cl107": 3.97, "Cl107–Ti90": 3.23}, "imaginary_wavenumber_per_cm": 72, "bonded_neighbours_Å": {"Ti90": "N98 2.03, N77 2.04, N99 2.11, N103 2.15, N100 2.22", "Zr105": "N100 2.07, Cl106 2.43, Cl109 2.44, Cl108 2.45", "Cl107": "Ti85 2.47"}, "bader_charges_e": {"Ti90": 1.76, "Zr105": 1.97, "Cl107": -0.73, "sum over the atoms from the gas": -0.84}, "work_function_eV": 3.83, "dipole_e_Å": -0.84, "other_bonds_since_the_reactants": "Ti85–Cl107, Ti87–Cl109, Ti88–Cl106, Ti91–Cl108 and N100–Zr105 formed"}, {"state": "the path's end", "is": "a minimum", "energy_eV": -2.44, "lengths_Å": {"Zr105–Cl107": 4.81, "Cl107–Ti90": 3.81}, "bonded_neighbours_Å": {"Ti90": "N77 2.00, N98 2.02, N99 2.11, N103 2.14, N100 2.22", "Zr105": "N100 2.08, Cl106 2.41, Cl109 2.43, Cl108 2.44", "Cl107": "Ti85 2.35"}, "bader_charges_e": {"Ti90": 1.78, "Zr105": 1.96, "Cl107": -0.7, "sum over the atoms from the gas": -0.81}, "work_function_eV": 3.84, "dipole_e_Å": -0.84, "other_bonds_since_the_reactants": "Ti85–Cl107, Ti87–Cl109, Ti88–Cl106, Ti91–Cl108 and N100–Zr105 formed"}]}, "structures": {"about": "Positions in Å of the reacting groups and the atoms that hold them, with the vacuum along +z. The slab is periodic in its plane, so two bonded atoms may be printed a cell apart. The minima and saddles are r²SCAN+rVV10's.", "the path's start": "N77 5.79 3.32 10.27; Ti85 4.13 0.81 12.23; Ti87 3.22 4.96 12.37; Ti88 4.96 7.55 12.37; Ti90 5.81 3.22 12.37; Ti91 7.55 5.81 12.37; N98 6.22 1.21 12.34; N99 3.71 2.87 12.34; N100 5.39 5.39 12.51; N103 7.90 3.71 12.34; Zr105 5.38 5.38 14.58; Cl106 4.91 7.80 14.93; Cl107 5.86 2.97 14.93; Cl108 7.80 5.87 14.93; Cl109 2.97 4.90 14.93", "the saddle": "N77 5.79 3.32 10.26; Ti85 4.14 0.82 12.41; Ti87 3.22 4.95 12.35; Ti88 4.97 7.53 12.37; Ti90 5.79 3.20 12.29; Ti91 7.54 5.78 12.35; N98 6.26 1.22 12.28; N99 3.70 2.90 12.27; N100 5.38 5.37 12.49; N103 7.88 3.69 12.35; Zr105 5.31 5.37 14.55; Cl106 4.93 7.74 14.92; Cl107 4.60 1.47 14.75; Cl108 7.72 5.47 15.01; Cl109 2.98 4.75 14.95", "the path's end": "N77 5.79 3.32 10.25; Ti85 4.12 0.81 12.46; Ti87 3.23 4.95 12.35; Ti88 4.96 7.53 12.36; Ti90 5.81 3.21 12.25; Ti91 7.55 5.79 12.34; N98 6.24 1.24 12.33; N99 3.72 2.89 12.31; N100 5.39 5.38 12.48; N103 7.88 3.70 12.35; Zr105 5.33 5.57 14.55; Cl106 4.89 7.91 14.92; Cl107 4.20 0.90 14.81; Cl108 7.73 5.52 15.01; Cl109 3.10 4.68 14.98"}, "run_times": ["search for the step's paths with the learned potential PET-MAD and D3(BJ) (109 atoms): 2,587 s on 16 vCPUs (AMD EPYC).", "first guesses at the step's saddles with the learned potential PET-MAD and D3(BJ) (109 atoms): 274 s on 16 vCPUs (AMD EPYC).", "searches for saddles and their ends with a learned potential, and not DFT, 3 runs (109 atoms): 24 to 183 s each on one shared H100.", "turning groups about their bonds, with no energies: 3 s on 4 vCPUs (Intel Xeon).", "relaxations with a learned potential, and not DFT, 2 runs (109 atoms): 36 to 58 s each on one shared H100.", "checks of the proposed structures with the learned potential PET-MAD and D3(BJ), 2 runs (109 atoms): 23 to 101 s each on 8 vCPUs (AMD EPYC).", "r²SCAN+rVV10 relaxation in our DFT code, with the learned potential PET-MAD choosing the steps, 7 runs (104 to 109 atoms): 141 to 329 s each on 16 vCPUs (AMD EPYC, Intel Xeon).", "r²SCAN+rVV10 single point in our DFT code, with a search for lower electronic states, 10 runs (104 to 109 atoms): 569 to 2,083 s each on 16 vCPUs (AMD EPYC, Intel Xeon, Intel Xeon Platinum 8488C).", "r²SCAN+rVV10 relaxation of a molecule in our DFT code, with the learned potential PET-MAD choosing the steps (5 atoms): 17 s on 8 vCPUs (AMD EPYC).", "r²SCAN+rVV10 single point of a molecule in our DFT code, with a search for lower electronic states (5 atoms): 22 s on 8 vCPUs (AMD EPYC).", "r²SCAN+rVV10 search for saddles and their ends in our DFT code, with the learned potential PET-MAD choosing the steps (109 atoms): 5,087 s on 16 vCPUs (Intel Xeon).", "search for the lowest product with the learned potential PET-MAD and D3(BJ) (109 atoms): 385 s on 16 vCPUs (AMD EPYC).", "rev-vdW-DF2 single point of a molecule in our DFT code, with a search for lower electronic states (5 atoms): 25 s on 8 vCPUs (AMD EPYC).", "RPBE single point of a molecule in our DFT code, with a search for lower electronic states (5 atoms): 14 s on 8 vCPUs (AMD EPYC).", "rev-vdW-DF2 single point in our DFT code, with a search for lower electronic states (104 atoms): 488 s on 16 vCPUs (AMD EPYC).", "RPBE single point in our DFT code, with a search for lower electronic states (104 atoms): 362 s on 16 vCPUs (AMD EPYC).", "rev-vdW-DF2 single points on 3 structures in our DFT code, with a search for lower electronic states (109 atoms): 1,458 s on 16 vCPUs (Intel Xeon).", "RPBE single points on 3 structures in our DFT code, with a search for lower electronic states (109 atoms): 3,206 s on 16 vCPUs (Intel Xeon).", "r²SCAN+rVV10 force constants by finite differences in our DFT code, 4 runs (104 to 109 atoms): 1,974 to 4,083 s each on 16 vCPUs (AMD EPYC, Intel Xeon).", "r²SCAN+rVV10 force constants by finite differences in our DFT code (5 atoms): 104 s on 8 vCPUs (AMD EPYC)."]}